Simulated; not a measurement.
{"formula": "Cs2TiF6", "space_group": "P-3m1", "property": "electronic permittivity and Born charges", "method": {"name": "HSE06 perturbation theory, with the ions held, on the structure from r²SCAN", "program": "dft", "known_error": "In our tests of HSE06 on 19 crystals without moments, the electronic permittivity was typically 2% from the measured one, and at worst 35% too low."}, "notes": ["The indices and the reflectance, at normal incidence, hold well below the gap and above the vibrations, and the polarisability is by Clausius and Mossotti's relation. A single permittivity is a mean over directions, and the single index and the reflectance follow from the mean electronic permittivity. The principal indices are listed lowest first, and the birefringence is their spread.", "Tensors have x along a and y in the plane of a and b, and a Born tensor is that of the atom at its site's listed position, with a row for each direction of the field.", "The structure's stability wasn't tested in HSE06.", "The remaining notes are on the crystal's structure and ground state.", "The gap of a halide in r²SCAN is typically 25 to 35% too narrow, by our tests."], "caution": "The crystal's structure or ground state is in some doubt; see the notes after the results.", "structure": {"cell": {"a": 6.206, "c": 4.979}, "sites": [["Cs", "2d", "1/3", "2/3", 0.3003], ["Ti", "1a", 0, 0, 0], ["F", "6i", 0.1447, 0.8553, 0.7885]], "relaxed_in": "r²SCAN", "starting_structure": "a measured one from the Crystallography Open Database"}, "values": {"electronic_permittivity": 2.29, "refractive_index": 1.51, "principal_refractive_indices": [1.495, 1.522, 1.522], "birefringence": 0.027, "reflectance_below_the_gap": 0.042, "electronic_polarisability_Å3_per_formula_unit": 11.9, "electronic_permittivity_tensor": [[2.32, 0, 0], [0, 2.32, 0], [0, 0, 2.24]], "born_charges_e": [{"site": "Cs", "mean": 1.38, "tensor": [[1.42, 0, 0], [0, 1.42, 0], [0, 0, 1.3]]}, {"site": "Ti", "mean": 4.36, "tensor": [[4.47, 0, 0], [0, 4.47, 0], [0, 0, 4.13]]}, {"site": "F", "mean": -1.19, "tensor": [[-1.4, 0.31, 0.5], [0.31, -1.04, -0.29], [0.5, -0.29, -1.12]]}]}, "ground_state": {"method": "r²SCAN", "program": "dft", "energy_above_hull_meV_per_atom": 0, "magnetic_order": "none"}, "notes_on_the_results": {"notes": ["The remaining notes are on the crystal's structure and ground state.", "Learned potentials relaxed some other structures of this formula and put them higher, and DFT didn't calculate them, so one may still be lower."]}, "run_times": {"this_property": ["HSE06 single point (9 atoms, 18 k-points): 11 s on 16 vCPUs (Intel Xeon).", "HSE06 DFPT permittivity and Born charges with their ground state (9 atoms, 18 k-points, further k-points of its own for the field's response): 54 s on 16 vCPUs (Intel Xeon).", "Together these used 17 vCPU-minutes."]}}